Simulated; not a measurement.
{"formula": "Cs3Ho2Br9", "space_group": "R-3c", "property": "band gap", "method": {"name": "HSE06, without phonons or spin–orbit coupling", "program": "our DFT code", "known_error": "In our tests on ten ionic halides to which it gave 4 to 6 eV, HSE06 was 1.1 to 2.6 eV narrower than the measured band gap."}, "notes": ["Real 4f levels can lie within the gap, and absorb light below it.", "The remaining notes are on the crystal's structure and ground state.", "Ho is calculated as trivalent, with its 4f electrons held in the core, so their moment and levels are left out. Its PAW file is pslibrary's, regenerated with an added f projector that was set by agreement with VASP."], "values": {"band_gap_eV": 5.21, "gap_type": "direct", "valence_top_at": "Γ", "conduction_bottom_at": "Γ", "least_direct_gap_eV": 5.21}, "structure": {"cell": {"a": 13.473, "c": 19.093}, "sites": [["Cs", "18e", 0.3381, 0, 0.25], ["Ho", "12c", 0, 0, 0.1496], ["Br", "18e", 0.8411, 0, 0.25], ["Br", "36f", 0.0061, 0.1794, 0.4154]], "relaxed_in": "r²SCAN+rVV10", "starting_structure": "a measured one from the Crystallography Open Database"}, "ground_state": {"method": "r²SCAN+rVV10", "program": "our DFT code", "energy_above_hull_meV_per_atom": 0, "band_gap_eV": 4.49, "magnetic_order_without_4f_moments": "none"}, "run_times": {"this_property": ["Our DFT code, HSE06 single point with band energies (28 atoms, 9 k-points, bands at 3 k-points): 2.8 min on 32 vCPUs (AMD EPYC)."]}}